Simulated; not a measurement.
{"formula": "Ba2PtBi3", "space_group": "Fmmm", "property": "optical response and colour of a metal", "method": {"name": "r²SCAN+rVV10", "program": "dft", "known_error": "In our tests on 21 metals, its reflectance near 633 nm missed the measured one by 4 percentage points in the median, but by 19 to 28 in copper, TiN and AuAl₂, and in an earlier test by 38 in VN."}, "notes": ["The spectrum is that of independent particles, without local fields or spin–orbit coupling. The free electrons' damping isn't calculated, but taken as 0.1 eV. The transitions between bands are smeared by 0.1 eV, and their lifetimes, which would smooth peaks and dips, are left out.", "A reflectance is a flat surface's at normal incidence, and the colour is that of its mirror reflection in daylight. They and ε are means over polarisations. The film is free-standing and has that mean ε, and the sunlight is AM1.5G. The sphere is far smaller than the wavelength, and a value for a range is a mean over photon energy. The dip is the lowest clear local minimum from 390 to 750 nm, and its place is only rough.", "The lowest plasmon is taken as the first energy at which ε₁ rises through zero with an ε₂ under 2, or under 5 if that zero is sharp. The strongest peak of energy loss can lie far higher. Over 8 eV ε₁ often grazes zero, so the plasmon can be many eV wide, and another zero could have counted. Its energy hasn't been tested against measurement."], "values": {"unscreened_plasma_energy_of_free_electrons_eV": 2.99, "least_unscreened_plasma_energy_over_polarisations_eV": 1.47, "polarisation_of_plasmon_and_onset": "along c", "lowest_plasmon_eV": 10.09, "interband_onset_eV": null, "reflectance_percent": {"450 nm": 44, "550 nm": 47, "633 nm": 43, "650 nm": 41}, "permittivity_at_633_nm": {"ε1": 4.6, "ε2": 17}, "dip_in_reflectance": {"wavelength_nm": 720, "reflectance_percent": 39}, "interband_ε2": {"0.5 eV": 24, "0.75 eV": 17, "1 eV": 13, "1.25 eV": 15, "1.5 eV": 15, "2 eV": 17, "3 eV": 8.7, "5 eV": 6.4}, "colour_CIELAB": {"L*": 73, "a*": -4, "b*": 2, "C*": 4}, "sunlight_absorbed_by_an_opaque_piece_percent": 55, "daylight_through_a_10_nm_film_percent": 33, "width_of_hyperbolic_range_eV": 0.0, "absorption_of_a_small_sphere_in_water_um2_per_um3": {"400 to 700 nm": 16, "700 to 1350 nm": 6.9}, "mean_interband_ε2_from_800_to_2500_nm": 16}, "structure": {"cell": {"a": 9.759, "b": 9.839, "c": 17.693}, "sites": [["Ba", "8f", 0.25, 0.25, 0.25], ["Ba", "8h", 0, 0.2444, 0], ["Pt", "8i", 0, 0, 0.1345], ["Bi", "8i", 0, 0, 0.2896], ["Bi", "16n", 0.2376, 0, 0.4093]], "relaxed_in": "r²SCAN+rVV10", "starting_structure": "a calculated one from the Alexandria database"}, "ground_state": {"method": "r²SCAN+rVV10", "program": "dft", "energy_above_hull_meV_per_atom": 98, "magnetic_order": "none"}, "notes_on_the_results": {"notes": ["The free electrons' plasma energy is 2.99 eV (2.6 along a, 1.5 along b and 4.2 along c). The plasmon is given for light polarised along c, where the crystal conducts best. That polarisation's ε₁ first rises through zero at 1.12 eV, but with an ε₂ of 17 that is too damped to count as a plasmon. The lowest zero that is sharp, or has little loss, is the plasmon at 10.09 eV.", "Up to 8 eV, the mean ε₂ of the transitions between bands has a local peak of 17 at 2.0 eV. For light polarised along c, the ε₂ of the transitions between bands is already over 1 at 0.3 eV, the lowest energy that is looked at, so no onset is given. A clear window, in which it stays under 1 just above the plasmon, is looked for only where the plasmon lies under 5 eV.", "At 633 nm, by axis, ε is 8.0 + 19i along a, 5.8 + 3.4i along b and −0.01 + 28i along c. Depending on the polarisation, it reflects 48% along a, 22% along b and 59% along c, a contrast of 37 points.", "The absorption of a small sphere of it in water has no strong, clear peak between 0.5 and 5 eV, but rises to 71 μm² per μm³ by 5 eV. The sphere's plasmon needs ε₁ near −3.5 and a small ε₂.", "From 1.96 eV to 5.91 eV, ε₁ is negative for one polarisation and positive for another, and that is the widest of several such stretches. But to count as hyperbolic it has to be larger in size than ε₂ in both, and no such range is 0.05 eV wide. Within that stretch it comes nearest at 2.40 eV, where ε is 0.03 + 17i along a, 8.4 + 3.8i along b and −8.5 + 12i along c."]}, "run_times": {"this_property": ["r²SCAN+rVV10 single point with independent-particle optics (12 atoms, 147 k-points, 228 bands, k·p interpolation between the k-points): 80 s on 16 vCPUs (Intel Xeon)."]}}